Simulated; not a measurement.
{"formula": "Tl4MnSc3Se8", "space_group": "R-3m", "property": "band gap", "method": {"name": "HSE06, without phonons or spin–orbit coupling", "program": "dft", "known_error": "In our tests HSE06 left no gap in two magnets that are measured to have one of about 1 eV or more."}, "notes": ["The calculation keeps the crystal's symmetry, so it could miss a gap that needs orbitals or charges to order, or atoms to pair.", "The remaining notes are on the crystal's structure and ground state.", "Without a U, r²SCAN+rVV10 can turn an insulating sulfide or selenide with moments into a metal, as r²SCAN did GaV₄S₈ in our tests, though most such metals had no gap in HSE06 either.", "r²SCAN+rVV10 can give a metal moments that are too large, or that the real one lacks, and can choose the wrong order."], "structure": {"cell": {"a": 7.851, "c": 22.569}, "sites": [["Tl", "3a", 0, 0, 0], ["Tl", "9e", 0.5, 0, 0], ["Mn", "3b", 0, 0, 0.5], ["Sc", "9d", 0.5, 0, 0.5], ["Se", "6c", 0, 0, 0.2328], ["Se", "18h", 0.1647, 0.8353, 0.5652]], "relaxed_in": "r²SCAN+rVV10", "starting_structure": "a calculated one from the Alexandria database"}, "values": {"band_gap_eV": 0.0}, "ground_state": {"method": "r²SCAN+rVV10", "program": "dft", "energy_above_hull_meV_per_atom": 17, "band_gap_eV": 0.0, "band_gap_with_spin_orbit_eV": 0.0, "magnetic_order": "ferromagnetic"}, "notes_on_the_results": {"notes": ["Neither spin has a gap at the Fermi level in HSE06.", "The remaining notes are on the crystal's structure and ground state.", "The ground state's Fermi level lies about 0.8 eV below a gap of about 0.7 eV, with 1 hole between them for every 16 atoms."]}, "run_times": {"this_property": ["HSE06 single point with band energies, 2 runs (16 atoms, 50 k-points, bands at 5 k-points, spin-polarised): 85 s to 1.8 min each on 32 vCPUs (Intel Xeon).", "PBEsol+U single point, 2 runs (16 atoms, 2×2×2 k-mesh, spin-polarised): 8 s each on 4 vCPUs (Intel Xeon).", "PBEsol+U search for the lowest filling of the orbitals (16 atoms, 2×2×2 k-mesh, spin-polarised, light settings): 11 s on 4 vCPUs (Intel Xeon).", "Together these used 1.8 vCPU-hours."]}}